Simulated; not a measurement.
{"formula": "Cu2HgSiS4", "space_group": "Pmn2_1", "property": "point defect", "of": {"defect": "Si vacancy"}, "method": {"name": "HSE06 supercell at one k-point, with the atoms held where r²SCAN left them after a search in PBEsol, and corrected for its size", "program": "VASP 6.6.1, with our DFT code for the band gap and the permittivities, and pydefect 0.10.1 for the correction", "known_error": "This sort of defect wasn't checked systematically, but donors' levels deeper than 0.1 eV were 0.3 eV from measured ones on average, and anion vacancies' 0.5 eV."}, "notes": ["Charges from +2 to −4 were calculated, in a supercell of 64 atoms whose images lie 11.8 Å apart. There, at one mean-value k-point, away from Γ, VASP relaxed 42 defect structures with PBEsol, and then, with r²SCAN, the best at each charge that the defect held. A relaxation stops, often at its first step in the second functional, once it is predicted to gain under 4 meV more in the first or 8 meV in the second, and that gain is counted. One that runs out of steps may have up to 50 meV left. The size correction (after Kumagai and Oba) uses a static permittivity of 10.2 to 15.0 by axis.", "VASP then ran HSE06 on six of the defect's structures and on the perfect cell, with the atoms held. Those are the states that were stable in r²SCAN or might become so, and the hybrid hasn't tested any other charge. The valence-band top is the perfect cell's highest level, moved by r²SCAN's step from its k-point to the true top, and the gap of 1.6 eV is HSE06's by our DFT code. These values leave out spin–orbit coupling, which hardly changes the ground state's gap.", "At a charge of −2 or above, the vacancy's holes can bond the anions around it in many ways. So further starting structures brought those anions together, or moved one towards the empty site. The most promising new structures, if any, were also relaxed in r²SCAN, and count where it finds them clearly lower. A still lower one isn't ruled out.", "The remaining notes are on the crystal's structure and ground state.", "r²SCAN puts Cu's and Ag's filled d levels too high, so such a compound's gap is typically 0.6 to 1.1 eV too narrow, and can close."], "caution": "Some of these results are doubtful; see the notes after them.", "values": {"host_band_gap_eV": 1.64, "stable_charges": null, "transition_levels": [{"charges": "+2/0", "above_valence_band_eV": null, "below_conduction_band_eV": null}, {"charges": "0/-2", "above_valence_band_eV": null, "below_conduction_band_eV": null}, {"charges": "-2/-4", "above_valence_band_eV": null, "below_conduction_band_eV": null}]}, "structure": {"cell": {"a": 7.609, "b": 6.447, "c": 6.266}, "sites": [["Cu", "4b", 0.2489, 0.1734, 0], ["Hg", "2a", 0, 0.3478, 0.4948], ["Si", "2a", 0, 0.6813, 0.0055], ["S", "2a", 0, 0.3576, 0.0893], ["S", "2a", 0, 0.7116, 0.6647], ["S", "4b", 0.2228, 0.8407, 0.1362]], "relaxed_in": "r²SCAN", "starting_structure": "a calculated one from the Materials Project"}, "ground_state": {"method": "r²SCAN", "program": "our DFT code", "energy_above_hull_meV_per_atom": 0, "magnetic_order": "none"}, "notes_on_the_results": {"notes": ["As the Fermi level rises through the gap, the defect's charge seems to go from +2 to 0, then −2, then −4. (+2/0) isn't settled, and came out 0.61 eV above the valence-band top and 1.02 eV below the conduction-band bottom. It takes more than one electron at once (negative U), and there the charge +1 lies 0.21 eV higher. (0/−2) isn't settled, and came out 0.97 eV above the valence-band top and 0.67 eV below the conduction-band bottom. It takes more than one electron at once, but there the charge −1 lies 0.06 eV higher, so near that a negative U isn't shown. (−2/−4) isn't settled: at a charge of −3, the search for a trapped hole found only one that has at most a quarter of its orbital on any one atom, and whose depth this method can't give. Such a carrier can still be a small polaron that one atom shares with its neighbours. By r²SCAN or r²SCAN+rVV10, with the self-interaction taken out, most that we examined had over two thirds of their orbital on seven atoms. Whatever that state's energy, the charges −2 and −4 cross 1.47 eV above the valence-band top and 0.17 eV below the conduction-band bottom. The charge of −2 may not be stable at all, since the state at a charge of −3 may lie lower.", "Counting from the valence-band top, the study from r²SCAN's energies, in the same gap, has (+2/0) at 0.46 eV; (0/−2) at 0.79 eV.", "At a charge of −4, its 4 nearest S (at first 2.15 Å away) move by under 0.05 Å on average. At a charge of −2, with two unpaired electrons and 54% of the atoms' spin on three S and two Cu, its 4 nearest S (at first 2.15 Å away) move about 0.05 Å inwards. At a charge of 0, one S atom nearby moves 2.2 Å, into the empty site, and then has 3 S at 2.08 to 2.38 Å. At a charge of +2, one S atom nearby moves 2.1 Å, into the empty site, and then has 3 S at 2.14 to 2.17 Å.", "Each charge's spin was chosen at a k-point that splits degenerate levels, and in PBEsol unless another came close there, so a higher one may be the true one. At a charge of 0 and +2 it has in effect become S on Si's site beside a vacancy of S. No barrier to that change was calculated, so a plain vacancy may persist, with other levels. Only the nearest neighbours are listed, so longer bonds may be left out.", "The study in r²SCAN has these doubts, which the hybrid hasn't tested. With the Fermi level at the conduction-band bottom, Cu on Si's site and a distant vacancy of Cu together cost 1.9 eV less, so there this vacancy may turn into such a pair."]}, "run_times": {"this_property": ["Our DFT code, r²SCAN single point (16 atoms, 36 k-points): 13 s on 4 vCPUs (AMD EPYC).", "Our DFT code, HSE06 single point with band energies (16 atoms, 54 k-points, bands at 2 k-points): 2.4 min on 16 vCPUs (AMD EPYC).", "Our DFT code, r²SCAN single point with band energies (16 atoms, 64 k-points, bands at 4 k-points): 13 s on 4 vCPUs (AMD EPYC).", "Our DFT code, r²SCAN DFPT Γ-point phonons, permittivity and Born charges with their ground state (16 atoms, 120 k-points, 504-point k-mesh for the density and further k-points of its own for the field's response): 3.1 min on 16 vCPUs (AMD EPYC).", "pydefect, finite-size charge corrections, 53 runs: 2 to 4 s each on 4 vCPUs, summing to 2.0 min.", "Its runs, timed or not, include those on the perfect crystal, and the semilocal search for the defect's structures."]}}